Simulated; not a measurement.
{"formula": "RbSbCl2F2", "space_group": "P2/c", "property": "spin–orbit splittings at the band edges", "method": {"name": "r²SCAN with spin–orbit coupling", "program": "dft", "known_error": "In our tests on 11 semiconductors with no atom heavier than tellurium, r²SCAN's split-off energies were typically 5% under the measured ones (in Carrier and Wei, arXiv:cond-mat/0403409), while its gaps are usually too narrow, and its spin splittings have had only one test against measurement (Sakano et al., arXiv:1205.3005)."}, "notes": ["The bands, and so the gap, were made self-consistent with spin–orbit coupling, with no atom moved.", "The crystal has an inversion, which with time reversal keeps every level twofold, so no band's spins are split.", "Coordinates of k are in the reciprocal axes of the conventional cell.", "The remaining notes are on the crystal's structure and ground state.", "The gap of a halide in r²SCAN+rVV10 is typically 25 to 35% too narrow, by our tests."], "caution": "The crystal's structure or ground state is in some doubt; see the notes after the results.", "values": {"r²SCAN_gap_without_the_coupling_eV": 3.94, "r²SCAN_gap_with_the_coupling_eV": 3.87, "valence_top_at": "near k = (0.25, 0, 0.25)", "conduction_bottom_at": "zone-boundary point k = (0.5, 0, 0)", "valence_spin_splitting_meV": 0, "valence_spin_splitting_coefficient_α_eV_Å": 0, "conduction_spin_splitting_meV": 0, "conduction_spin_splitting_coefficient_α_eV_Å": 0}, "structure": {"cell": {"a": 6.141, "b": 6.042, "c": 8.109, "beta": 106.12}, "sites": [["Rb", "2e", 0, 0.1279, 0.25], ["Sb", "2f", 0.5, 0.6255, 0.25], ["Cl", "4g", 0.2205, 0.3493, 0.9418], ["F", "4g", 0.3159, 0.1411, 0.6125]], "relaxed_in": "r²SCAN+rVV10", "starting_structure": "a calculated one, made by putting other elements into a structure from the Materials Project or the Crystallography Open Database and relaxing it with the learned potential PET-OMat"}, "ground_state": {"method": "r²SCAN+rVV10", "program": "dft", "energy_above_hull_meV_per_atom": 26, "magnetic_order": "none"}, "notes_on_the_results": {"notes": ["Without the coupling, neither edge is a threefold level that lies clear of the other bands, so no split-off energy is given.", "The remaining notes are on the crystal's structure and ground state.", "The crystal's relaxation moved far from the starting structure.", "The crystal's strongest bonds, judged by their lengths, formed layers before its relaxation, and now form a three-dimensional network."]}, "run_times": {"this_property": ["r²SCAN single point, 2 runs (12 atoms): 8 s (36 k-points) and 19 s (150 k-points) on 4 vCPUs (Intel Xeon).", "r²SCAN single point with band energies (12 atoms, 36 k-points, bands at 101 k-points): 11 s on 16 vCPUs (Intel Xeon).", "r²SCAN single point with band energies (12 atoms, 36 k-points, bands at 15 k-points): 8 s on 4 vCPUs (Intel Xeon).", "r²SCAN+SOC single point with band energies (12 atoms, 36 k-points, with a search for the band edges over many further k-points): 8 s on 16 vCPUs (Intel Xeon).", "Together these used 7.4 vCPU-minutes."]}}